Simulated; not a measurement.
{"formula": "HfNbMn", "space_group": "Imma", "property": "magnetic ground state among collinear orders", "method": {"name": "r²SCAN", "program": "dft", "known_error": "On metals of V to Ni other than oxides and halides in our tests, it told rightly whether a magnet has a net moment or is an antiferromagnet in 82 of 96, made strong magnets' net moments 14% too large on average, and gave moments to 13 of 22 that have no magnetic order. Its competing phases and elements may have used any of our builds. Put on one zero, their energies agreed within 0.13 meV per atom in nine of ten, but about one magnetic run in fifty ended in another state."}, "notes": ["The moments are spins alone, and a site's is that within a sphere whose radius is about 0.4 of its atom's shortest bond.", "The values with spin–orbit coupling rest on a further run, with no atom moved and the spins started along c. All the others leave it out.", "Plain r²SCAN's moments in the antiferromagnetic metals that we tested were about right where the measured ones are large, but 1 to 2 μB too high where those are about 2 μB or less. Plain r²SCAN also gives moments, small or large, to many metals that have no magnetic order."], "caution": "Some of these results are doubtful; see the notes after them.", "structure": {"cell": {"a": 5.249, "b": 5.33, "c": 7.629}, "sites": [["Hf", "4e", 0, 0.25, 0.6236], ["Nb", "4a", 0, 0, 0], ["Mn", "4c", 0.25, 0.25, 0.25]], "relaxed_in": "r²SCAN", "starting_structure": "a calculated one from the Alexandria database"}, "values": {"magnetic_order": "antiferromagnetic", "kind_of_order_is_decided_in_this_method": true, "net_moment_μB_per_formula_unit": 0.0, "site_moments_μB": {"Mn": [2.98, -2.98]}, "with_spin_orbit": {"sizes_of_spin_moments_μB": {"Mn": 2.96}}, "without_it_on_the_same_k_points": {"sizes_of_spin_moments_μB": {"Mn": 2.96}}, "list_of_orders": [{"order": "the ground state's order (spins opposed in all of the Mn–Mn pairs at 2.62 Å and none at 4.65 Å)", "energy_meV_per_magnetic_atom": -95}, {"order": "spins opposed in none of the Mn–Mn pairs at 2.62 Å and all at 4.65 Å", "energy_meV_per_magnetic_atom": -54}, {"order": "spins opposed in half of the Mn–Mn pairs at 2.62 Å and half at 4.65 Å", "energy_meV_per_magnetic_atom": -13.8}, {"order": "spins opposed in all of the Mn–Mn pairs at 2.62 Å and all at 4.65 Å", "energy_meV_per_magnetic_atom": -12.1}, {"order": "parallel spins on Mn with Hf and Nb opposed", "energy_meV_per_magnetic_atom": 0}]}, "ground_state": {"method": "r²SCAN", "program": "dft", "energy_above_hull_meV_per_atom": 50}, "notes_on_the_results": {"notes": ["By their coarse meshes of k-points, the list's energies can be several meV off.", "Spins are opposed in all of the Mn–Mn pairs at 2.62 Å. The spins form alternating (100) layers, 2.6 Å apart.", "This is the lowest state found from 28 collinear starts. The list's distances and energies, per Mn, are from rougher runs with fewer k-points, on one structure close to the final one. With the two compared states relaxed and with the full k-points, this state lies 39 meV per Mn below the state whose large Mn spins are parallel. The list leaves out further states, from +19.7 up."]}}